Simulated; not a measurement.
{"formula": "CaPtSi3", "space_group": "I4mm", "property": "vacancy", "of": {"defect": "Pt vacancy", "ends_as": "Si on Pt's site beside a vacancy of Si", "charge": 0}, "method": {"name": "r²SCAN supercell, relaxed in a fixed cell", "program": "dft", "known_error": "In 25 pure metals the vacancy's energy was 0.3 eV from the measured one on average and up to 1.1 eV off; no alloy or metallic compound was checked, and of magnetic compounds only two oxides, whose O vacancies were 0.3 and 0.9 eV too high."}, "notes": ["Those differ slightly, which adds to the error of any difference between the runs, and can by itself fail a check.", "It is in a supercell of 50 atoms that repeats every 9.5 Å.", "In the compound the chemical potential of Pt is at most its element's, and wherever it is lower, the vacancy costs less by as much.", "The values leave out spin–orbit coupling."], "caution": "Some of these results are doubtful; see the notes after them.", "structure": {"cell": {"a": 4.23, "c": 9.825}, "sites": [["Ca", "2a", 0, 0, 0], ["Pt", "2a", 0, 0, 0.3581], ["Si", "2a", 0, 0, 0.6002], ["Si", "4b", 0, 0.5, 0.2408]], "relaxed_in": "r²SCAN", "starting_structure": "a calculated one from the Materials Project"}, "values": {"formation_energy_with_its_atom_put_in_its_element_eV": 3.52, "the_same_with_no_atom_moved_eV": 4.12, "element_as": "fcc Pt (space group Fm-3m)", "change_of_net_moment_muB": 0.0}, "ground_state": {"method": "r²SCAN", "program": "dft", "energy_above_hull_meV_per_atom": 12, "magnetic_order": "none"}, "notes_on_the_results": {"notes": ["The energy with no atom moved is rough, since it adds the gain by relaxing as found on the relaxation's coarser k-points.", "Relaxing moves the nearest atoms: 5 Si by between 2.37 Å inwards and 0.07 Å outwards. One Si atom moves into the empty site and leaves its own, so the defect is an antisite beside a vacancy of Si. The distances that shorten by 0.4 Å or more, to under 3.6 Å, are 2 Si–Si from 2.99 to 2.41 Å, 1 Si–Si from 4.12 to 2.41 Å, 1 Si–Si from 4.23 to 2.45 Å and 2 Ca–Si from 5.37 to 3.35 Å.", "The final run's finer k-points raised the vacancy's energy by 0.12 eV, which is included. A learned potential (PET-OMat) gave DFT its first guess, and found no other low minimum by pushing the atoms around this vacancy. The potential also relaxed nearby atoms of other elements into the empty site. Only its lowest result was a further starting structure for DFT, with one Si moved in from 2.4 Å away. That led to the lowest form. A form with the site still empty could persist behind a barrier, which wasn't calculated. Such a search can miss a still lower form. Also relaxed: the same site from its first guess, 0.27 eV higher (its largest move is Si's 0.26 Å)."]}, "run_times": {"this_property": ["The learned potential PET-OMat, relaxations of a supercell with a vacancy (49 atoms, 1 defect position): 47 s on 16 vCPUs (AMD EPYC).", "r²SCAN relaxation in a fixed cell (49 atoms, 18 k-points, 6 steps): 3.3 min on 16 vCPUs (Intel Xeon).", "r²SCAN single point, 4 runs (49 atoms): from 34 s (18 k-points) to 5.8 min (180 k-points) on 16 vCPUs (Intel Xeon), summing to 11 min.", "r²SCAN single point, 2 runs (5 atoms): 11 s (180 k-points) and 94 s (1,800 k-points) on 4 vCPUs (Intel Xeon).", "r²SCAN relaxation in a fixed cell, 2 runs (18 k-points, 5 steps): 67 s (50 atoms) and 77 s (49 atoms) on 16 vCPUs (Intel Xeon).", "r²SCAN single point, 2 runs (49 atoms, 18 k-points, spin-polarised): 2.9 to 16 min each on 4 vCPUs (Intel Xeon).", "r²SCAN single point (49 atoms, 180 k-points): 7.8 min on 16 vCPUs (Intel Xeon).", "Together these used 8.2 vCPU-hours.", "Its runs, timed or not, include those on the perfect crystal, but not any shared ones behind its element's energy.", "Besides those, the learned potential PET-OMat, relaxations with an atom of another element moved into the empty site: 6 min on 16 vCPUs (AMD EPYC), for 64 vacancies at once."]}}